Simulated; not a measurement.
{"formula": "VNiAs2", "space_group": "Pnma", "property": "plasma frequency and Fermi velocity", "method": {"name": "r²SCAN", "program": "The DFT code and BoltzTraP2 26.3.1", "known_error": "In our tests on 28 metals, its plasma frequencies missed the measured ones by 13% in the median and were mostly too high, most of all in the magnets Fe and FeSn, at 1.7 and 2.6 times the measured."}, "notes": ["BoltzTraP2 interpolated the bands from 1098 irreducible k-points. The sums over the Fermi surface are at 300 K, without spin–orbit coupling. The plasma frequency is Drude's, unscreened. All electrons are taken to have one mean free path λ, which isn't calculated. Correlations that make electrons heavier are left out."], "structure": {"cell": {"a": 5.485, "b": 3.377, "c": 12.166}, "sites": [["V", "4c", 0.0043, 0.25, 0.1707], ["Ni", "4c", 0.0103, 0.25, 0.4115], ["As", "4c", 0.1623, 0.25, 0.6974], ["As", "4c", 0.1898, 0.25, 0.9609]], "relaxed_in": "r²SCAN", "starting_structure": "a calculated one from the Alexandria database"}, "values": {"plasma_frequency_eV": 2.64, "rms_fermi_velocity_1e5_m_per_s": 3.01, "resistivity_times_mean_free_path_1e-16_ohm_m2": 23.0, "lowest_plasma_frequency_eV": 2.18, "highest_plasma_frequency_eV": 3.06, "resistivity_times_mean_free_path_along_best_axis_1e-16_ohm_m2": 18.0, "resistivity_times_mean_free_path_along_worst_axis_1e-16_ohm_m2": 32.8}, "ground_state": {"method": "r²SCAN", "program": "dft", "energy_above_hull_meV_per_atom": 68, "magnetic_order": "none"}, "notes_on_the_results": {"notes": ["The plasma frequency is 3.06 eV along b, 2.62 along a and 2.18 along c, with a root mean square of 2.64. On their own k-mesh, these sums have 0.41 states per eV and atom at the Fermi level.", "The resistivity times λ is 18.0 × 10⁻¹⁶ Ω m² along b, 22.7 along a and 32.8 along c, with a harmonic mean of 23.0."]}, "run_times": {"this_property": ["r²SCAN single point with band energies, 8 runs (16 atoms, 216 k-points): from 9 s (bands at 72 k-points) to 58 s (bands at 549 k-points) on 16 vCPUs, summing to 5.4 min.", "BoltzTraP2, band interpolation and Boltzmann transport, 4 runs (16 atoms, 8 bands): from 2 s (72 irreducible k-points) to 10 s (1,098 irreducible k-points) on 4 vCPUs (AMD EPYC), summing to 19 s.", "Together these used 87 vCPU-minutes."]}}